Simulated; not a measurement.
{"formula": "BaEuCu2S2F2", "space_group": "P4mm", "property": "effective masses", "method": {"name": "r²SCAN without spin–orbit coupling or phonons, as the bare bands' conductivity masses, averaged over each edge's carriers at 300 K", "program": "The DFT code and BoltzTraP2 26.3.1", "known_error": "We have no test on magnets or on bands as narrow as its holes', whose masses depend strongly on the functional, and whose real carriers often hop as small polarons."}, "notes": ["A carrier's mass is the harmonic mean over directions.", "The distance to the next band is the least at one k-point, among the states within 0.1 eV of the edge.", "A density-of-states mass is that of one band with both spins which would hold as many carriers.", "Spin–orbit coupling on its heavy atoms can change the masses markedly.", "The moments are held in their order, which a real crystal may have lost at 300 K. Another order, even of nearly the same energy, can halve or double a heavy mass.", "Values are capped at 50 mₑ. A heavier mass is only rough, and the interpolation's noise can make it far too light.", "r²SCAN puts europium's filled 4f states too high, so the holes here may be theirs where a real crystal's aren't.", "The remaining notes are on the crystal's structure and ground state.", "r²SCAN can make the volume of a compound of divalent Eu 5% too small.", "r²SCAN puts europium's filled 4f states too high, so the real gap may be much wider than r²SCAN's.", "r²SCAN can choose the wrong magnetic order, or give one to a crystal that really has none."], "caution": "Some of these results are doubtful; see the notes after them.", "values": {"electron_mass_mₑ": 0.53, "electron_masses_by_direction_mₑ": {"in the ab plane": 0.38, "along c": 3.2}, "electron_density_of_states_mass_mₑ": 0.77, "effective_density_of_conduction_states_at_300_K_per_cm3": 1.7e+19, "conduction_bottom_at": "Γ", "distance_to_the_next_conduction_band_of_its_spin_eV": 0.02, "distance_to_the_conduction_bottom_of_the_other_spin_eV": 0.02, "hole_mass_mₑ": "over 50", "hole_masses_by_direction_mₑ": {"in the ab plane": 46, "along c": "over 50"}, "hole_density_of_states_mass_mₑ": 25, "effective_density_of_valence_states_at_300_K_per_cm3": 3.1e+21, "valence_top_at": "A", "distance_to_the_next_valence_band_of_its_spin_eV": 0.0, "distance_to_the_valence_top_of_the_other_spin_eV": 1.54}, "structure": {"cell": {"a": 3.995, "c": 8.841}, "sites": [["Ba", "1a", 0, 0, 0], ["Eu", "1b", 0.5, 0.5, 0.3542], ["Cu", "2c", 0.5, 0, 0.663], ["S", "1a", 0, 0, 0.5125], ["S", "1b", 0.5, 0.5, 0.8183], ["F", "2c", 0.5, 0, 0.1904]], "relaxed_in": "r²SCAN", "starting_structure": "a calculated one from the Open Quantum Materials Database"}, "ground_state": {"method": "r²SCAN", "program": "dft", "energy_above_hull_meV_per_atom": 47, "magnetic_order": "ferromagnetic", "kind_of_order_is_decided_in_this_method": false}, "notes_on_the_results": {"notes": ["Holes, whose edge lies at A: 45.5 mₑ in the ab plane and over 3500 along c, with a harmonic mean of 68. Their density-of-states mass, that of one band with both spins which would hold as many carriers as all their valleys do, is 25.1 mₑ. At the edge's own wavevector, the next band of its spin lies 0.11 eV lower. Among the states within 0.1 eV of the edge, that vertical distance falls to zero. The other spin's edge lies about 1.54 eV lower.", "The gap of these bands, 0.46 eV, is well under HSE06's, 2.28, so their edges may be other states than the real ones, or have other shapes.", "The remaining notes are on the crystal's structure and ground state.", "The magnetic order is undecided, since the lowest states are too close to rank with confidence."]}, "run_times": {"this_property": ["r²SCAN single point with band energies, 2 runs (8 atoms, 392 k-points, spin-polarised): 52 s (bands at 1 k-point) and 88 s (bands at 50 k-points) on 4 vCPUs (Intel Xeon).", "r²SCAN single point with band energies, 5 runs (8 atoms, 392 k-points, spin-polarised): from 24 s (bands at 113 k-points) to 43 s (bands at 84 k-points) on 16 vCPUs (Intel Xeon), summing to 2.6 min.", "BoltzTraP2, band interpolation and Boltzmann transport (8 atoms, 11 bands, 307 irreducible k-points): 18 s on 4 vCPUs (AMD EPYC).", "Together these used 52 vCPU-minutes."]}}